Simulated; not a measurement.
{"formula": "Cs2MnPo2S6", "space_group": "P6_3/mcm", "property": "magnetic ordering temperature, exchange couplings and magnons", "method": {"name": "r²SCAN+rVV10 fit to collinear orders' energies, with a classical Monte Carlo", "program": "The DFT code and UppASD 6.0.2", "known_error": "On insulators in our tests, it came within a quarter of the measured ordering temperature for 8 of 17, and was mostly too high."}, "notes": ["These values belong to the calculated collinear order, which may well not be the real one, and another order would have others.", "The couplings are from the energies of collinear orders, with the relaxed crystal held. 9 runs were made, in cells of up to 44 atoms. The k-meshes have 8 to 36 points.", "The Curie–Weiss temperature is much rougher than an ordering temperature, and can have the wrong sign where couplings compete.", "With the same couplings, quantum spins S would have mean-field and Curie–Weiss temperatures (S + 1)/S times as large as these classical ones.", "For Cr, Mn, Fe and Ni, r²SCAN's couplings are about 1.2 to 2.2 times too strong (judging by Alaei et al., arXiv:2504.15764). Classical spins order too low, which partly hides that in the temperature.", "The values leave out spin–orbit coupling.", "The remaining notes are on the crystal's structure and ground state.", "Nearly all the compounds of Po from which the hull is built are copies of like elements' compounds, so a missing competing phase is likelier than usual.", "The ground state's two gaps alone don't show whether spin–orbit coupling has inverted the bands.", "Without spin–orbit coupling, the gap in r²SCAN+rVV10 of a compound of Pb, Bi or Po can be far wider than the real one, as it is in PbTe and Bi₂Te₃.", "With spin–orbit coupling a gap in r²SCAN+rVV10 is usually too narrow, unless the bands are inverted, so it needn't be nearer the real one than the gap without.", "r²SCAN+rVV10 can choose the wrong magnetic order, or give one to a crystal that really has none."], "caution": "Some of these results are doubtful; see the notes after them.", "structure": {"cell": {"a": 6.756, "c": 16.561}, "sites": [["Cs", "4c", "1/3", "2/3", 0.25], ["Mn", "2b", 0, 0, 0], ["Po", "4d", "1/3", "2/3", 0], ["S", "12k", 0.3192, 0, 0.0901]], "relaxed_in": "r²SCAN+rVV10", "starting_structure": "a guess, made by putting other elements into another crystal's structure, with its cell estimated from like compounds, by learned potentials and a fit to DFT's volumes"}, "values": {"curie_temperature_K": null}, "ground_state": {"method": "r²SCAN+rVV10", "program": "dft", "energy_above_hull_meV_per_atom": 0, "magnetic_order": "ferromagnetic", "kind_of_order_is_decided_in_this_method": false}, "notes_on_the_results": {"notes": ["The fit is too poor for any of the figures below to be given as a value. Such a misfit comes from couplings of more than two spins, from orbitals that are filled differently in different orders, or from longer couplings than could be fitted.", "They are fitted to E = −Σ J e·e over pairs of unit vectors, so a positive J favours parallel spins. There are 2 couplings, out to 8.3 Å, which take in those of longer bonds. Of the couplings, 1 is too small to tell from none, and taken as none. The fit misses the energies by 0.08 meV per spin, where those energies span 0.67 meV per spin. The spins are Mn 5.0 μB, by the orders' net moments.", "The chief couplings in meV, each with the first atom's number of such neighbours: Mn–Mn −0.14 (6 at 6.76 Å).", "All of one atom's couplings add up to: Mn −0.85 meV.", "Cooled in UppASD, the model ends in a spiral or canted state, 0.64 meV per spin below this order. In that state the Mn–Mn pairs at 6.76 Å that are parallel in this order have a mean cosine of −0.50.", "In a classical Monte Carlo (UppASD) the cooled state orders at 0.53 K, against 1.6 K in mean field. That state isn't the collinear order that was calculated. In one direction its order has next to no stiffness, since its layers or chains are hardly coupled or since couplings cancel, and a lone layer or chain of such spins never quite orders. So the Monte Carlo's figure is only an estimate: the temperature at which the order spreads across the finite sample that was simulated, or across one of its layers. Whether and where the real crystal orders would depend on its anisotropy and on quantum fluctuations, which are left out. The Curie–Weiss temperature is −3.3 K for these classical spins.", "The remaining notes are on the crystal's structure and ground state.", "The crystal's relaxation began in space group P-3c1 with 22 atoms in the primitive cell, and ended within 0.03 Å of the higher symmetry of space group P6_3/mcm.", "The magnetic order is undecided, since the lowest states are too close to rank with confidence.", "The gap depends on the order: in r²SCAN+rVV10 and on the same k-points, another state, with opposed spins and no net moment, has a gap that is 0.09 eV wider."]}, "run_times": {"this_property": ["r²SCAN+rVV10 single point, 9 runs (spin-polarised): from 30 s (22 atoms, 36 k-points) to 3.5 min (44 atoms, 10 k-points) on 16 vCPUs (Intel Xeon), summing to 15 min.", "UppASD, classical Heisenberg Monte Carlo temperature scan with the model's ground state (2 spins and 6 couplings per cell, supercells of some thousands of spins): 67 s on 16 vCPUs (AMD EPYC).", "Together these used 4.3 vCPU-hours."]}}